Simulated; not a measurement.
{"material": "amorphous Sn₀.₇La₀.₃O₁.₈₅ on InAs", "family": "amorphous insulators on silicon, germanium and other cubic channels", "design": {"channel": "InAs", "host": "Sn", "guest": "La", "share": 0.3, "nitrogen": 0}, "what": "one cell of amorphous Sn₀.₇La₀.₃O₁.₈₅", "formula": "La12Sn28O74", "method": "Quenched from the melt with the learned potential PET-MAD, which also gave the vibrations, and relaxed with its cell in r²SCAN (our DFT code). The gap with vibrations is from one snapshot, so its difference from the gap at rest is noisy. A gap is at Γ. It passes over one filled level for every 20 anions, and up to as many empty ones that are spread over fewer than ten atoms. The optical permittivity is from r²SCAN in VASP.", "check_against_measurements": {"summary": "This method failed its check, against internal photoemission from one group on 12 channels and photoemission from seven groups on silicon. Between channels, a change in the insulator's conduction edge over the channel's valence edge was 0.68 eV off (root mean square), where 0.5 was allowed and predicting no change gives 0.70. A change of insulator was 0.69 eV off for electrons, against 0.64, and 0.87 for holes, against 0.92. Without silica, both were about twice as far off as predicting no change. Against internal photoemission, the conduction edges of insulators other than silica lay 0.5 eV too low on silicon, on average, and 0.5 eV too high on germanium. Barriers for holes were 0.7 eV too high on average, and Al₂O₃'s and HfO₂'s on silicon 0.9 to 2.3 eV too high. Nine of the alloy channels weren't compared, SiGe among them. The channel's gap, which the barrier for electrons subtracts, is unchecked, as are the density, the permittivity and the bonds.", "properties": {}}, "caveats": ["By our own rule, a cell is partly crystallised if its cations' strongest Bragg peak is over half a perfect crystal's. Glassy ones have 0.15 to 0.4 of it, and some lie between.", "The hybrid's gaps of these glasses can miss those of real films by about 2 eV either way. Silica's is 9.9 eV against a measured 8.9 (Afanas'ev and Stesmans, 2000)."], "quench_ps": 14.4, "partly_crystallised": false, "density_g_cm3": 6.354, "optical_permittivity_zz": 4.122, "gap_ev": {"r2scan": 2.274, "hse06": 3.273, "dielectric_dependent_pbe0": 3.939, "dielectric_dependent_pbe0_with_vibrations": 3.757}, "cations": {"La": {"anions_around": 7.5, "median_bond_angstrom": 2.506}, "Sn": {"anions_around": 5.679, "median_bond_angstrom": 2.058}}, "largest_force_left_ev_angstrom": 0.024, "structure_from_learned_potential": {"lattice_angstrom": [[11.759, 0.0, 0.0], [0.0, 11.759, 0.0], [0.0, 0.0, 11.759]], "sites_fractional": [["O", 0.3055, 0.5628, 0.294], ["O", 0.6096, 0.3052, 0.8118], ["O", 0.8068, 0.5557, 0.1089], ["O", 0.1297, 0.3547, 0.6009], ["Sn", 0.2166, 0.9509, 0.2825], ["Sn", 0.4372, 0.025, 0.4223], ["La", 0.7213, 0.6762, 0.741], ["Sn", 0.5964, 0.2638, 0.1358], ["O", 0.4815, 0.2128, 0.0151], ["O", 0.7221, 0.8699, 0.494], ["O", 0.4507, 0.9253, 0.5624], ["Sn", 0.8275, 0.0133, 0.7852], ["O", 0.8779, 0.0056, 0.1914], ["O", 0.5075, 0.5099, 0.8277], ["O", 0.7925, 0.5204, 0.3402], ["Sn", 0.5647, 0.2908, 0.4062], ["La", 0.2947, 0.5624, 0.8118], ["O", 0.1891, 0.9571, 0.6724], ["O", 0.759, 0.4933, 0.8896], ["La", 0.409, 0.0234, 0.033], ["O", 0.5923, 0.6265, 0.1511], ["Sn", 0.7383, 0.6529, 0.2428], ["O", 0.789, 0.967, 0.9643], ["Sn", 0.5653, 0.7866, 0.496], ["O", 0.3851, 0.3236, 0.7711], ["O", 0.9687, 0.8825, 0.5861], ["Sn", 0.1823, 0.775, 0.0506], ["O", 0.045, 0.9238, 0.3008], ["O", 0.961, 0.1914, 0.112], ["O", 0.0377, 0.4109, 0.0736], ["O", 0.3687, 0.0535, 0.8242], ["O", 0.5116, 0.8897, 0.3576], ["O", 0.1915, 0.0826, 0.9962], ["Sn", 0.0677, 0.3185, 0.76], ["O", 0.8544, 0.7756, 0.3143], ["O", 0.3789, 0.4815, 0.6186], ["O", 0.56, 0.8787, 0.1411], ["O", 0.6852, 0.0879, 0.6829], ["O", 0.2421, 0.7844, 0.3397], ["Sn", 0.202, 0.0326, 0.8321], ["Sn", 0.1152, 0.2265, 0.0529], ["Sn", 0.302, 0.2163, 0.2863], ["O", 0.1512, 0.1147, 0.2519], ["Sn", 0.9472, 0.8394, 0.177], ["O", 0.1096, 0.4855, 0.7852], ["O", 0.5168, 0.4555, 0.4135], ["O", 0.9372, 0.6866, 0.7897], ["O", 0.6574, 0.7036, 0.9314], ["Sn", 0.3705, 0.5307, 0.4539], ["O", 0.1267, 0.6574, 0.9355], ["Sn", 0.1394, 0.6424, 0.3423], ["Sn", 0.0448, 0.0323, 0.6152], ["Sn", 0.4604, 0.3549, 0.9196], ["O", 0.1438, 0.2899, 0.9034], ["O", 0.6048, 0.1101, 0.4259], ["O", 0.268, 0.9816, 0.4408], ["O", 0.3134, 0.6709, 0.0771], ["Sn", 0.5299, 0.4111, 0.6837], ["La", 0.5409, 0.9611, 0.7352], ["O", 0.7273, 0.3017, 0.4938], ["Sn", 0.7542, 0.1348, 0.5362], ["Sn", 0.7659, 0.3184, 0.8689], ["O", 0.8378, 0.1587, 0.882], ["La", 0.6928, 0.9539, 0.2886], ["O", 0.207, 0.8657, 0.8932], ["O", 0.0007, 0.9612, 0.7986], ["O", 0.7383, 0.8742, 0.7657], ["Sn", 0.0704, 0.3561, 0.436], ["O", 0.371, 0.0562, 0.2519], ["O", 0.9372, 0.4272, 0.5258], ["O", 0.6698, 0.4968, 0.6303], ["Sn", 0.6646, 0.8538, 0.0094], ["La", 0.0364, 0.5833, 0.6192], ["O", 0.7806, 0.7928, 0.1279], ["O", 0.5122, 0.2811, 0.5768], ["La", 0.2238, 0.4899, 0.124], ["O", 0.0319, 0.7095, 0.4572], ["O", 0.5405, 0.9281, 0.9231], ["O", 0.3861, 0.1834, 0.4395], ["O", 0.0247, 0.8485, 0.0279], ["Sn", 0.777, 0.4745, 0.5011], ["La", 0.3084, 0.2488, 0.6087], ["Sn", 0.8202, 0.1103, 0.0553], ["La", 0.9662, 0.5369, 0.9363], ["La", 0.4364, 0.7315, 0.232], ["Sn", 0.9879, 0.0929, 0.3246], ["O", 0.8368, 0.0627, 0.4059], ["O", 0.7583, 0.287, 0.0418], ["O", 0.0643, 0.4858, 0.3176], ["O", 0.6252, 0.7073, 0.3545], ["La", 0.2627, 0.8087, 0.5489], ["O", 0.2098, 0.5885, 0.4967], ["O", 0.0713, 0.1232, 0.4762], ["Sn", 0.8779, 0.7894, 0.4832], ["O", 0.2371, 0.3303, 0.4015], ["O", 0.6849, 0.3117, 0.2712], ["O", 0.9713, 0.2646, 0.3334], ["O", 0.9108, 0.3715, 0.795], ["O", 0.1278, 0.1573, 0.7219], ["La", 0.8787, 0.3839, 0.2052], ["O", 0.169, 0.7137, 0.7055], ["O", 0.5617, 0.754, 0.6614], ["O", 0.4666, 0.273, 0.2559], ["O", 0.076, 0.6993, 0.1863], ["Sn", 0.6554, 0.5539, 0.0119], ["O", 0.2756, 0.8923, 0.1344], ["O", 0.3275, 0.4498, 0.9674], ["Sn", 0.0654, 0.7953, 0.819], ["O", 0.2466, 0.2889, 0.1422], ["O", 0.8944, 0.1107, 0.6493], ["O", 0.6664, 0.102, 0.1378], ["O", 0.8311, 0.6415, 0.5612], ["O", 0.5646, 0.4146, 0.0465], ["O", 0.4212, 0.6953, 0.4658]]}, "structure_after_r2scan": {"lattice_angstrom": [[11.278, -0.077, 0.151], [-0.077, 11.832, 0.159], [0.151, 0.159, 12.097]], "sites_fractional": [["O", 0.3155, 0.5723, 0.2986], ["O", 0.6063, 0.3054, 0.8124], ["O", 0.819, 0.539, 0.1181], ["O", 0.1262, 0.3426, 0.5972], ["Sn", 0.2202, 0.9529, 0.2773], ["Sn", 0.4371, 0.0238, 0.4242], ["La", 0.7107, 0.6646, 0.7485], ["Sn", 0.5958, 0.2714, 0.1302], ["O", 0.4766, 0.2199, 0.0159], ["O", 0.7223, 0.876, 0.4895], ["O", 0.4489, 0.9235, 0.562], ["Sn", 0.8152, 0.0099, 0.7883], ["O", 0.8552, 0.9888, 0.1678], ["O", 0.5001, 0.5045, 0.8125], ["O", 0.7951, 0.5183, 0.3433], ["Sn", 0.5672, 0.2903, 0.4031], ["La", 0.2948, 0.5564, 0.796], ["O", 0.2125, 0.9769, 0.6773], ["O", 0.7687, 0.4886, 0.8962], ["La", 0.4337, 0.0256, 0.0393], ["O", 0.5983, 0.6166, 0.1626], ["Sn", 0.7444, 0.6508, 0.2499], ["O", 0.7904, 0.9635, 0.9596], ["Sn", 0.5621, 0.7829, 0.498], ["O", 0.3756, 0.3132, 0.7687], ["O", 0.9938, 0.8857, 0.5667], ["Sn", 0.1911, 0.7767, 0.0484], ["O", 0.0386, 0.9393, 0.2946], ["O", 0.9561, 0.1892, 0.1217], ["O", 0.0589, 0.4137, 0.0873], ["O", 0.384, 0.0529, 0.8402], ["O", 0.5109, 0.8872, 0.362], ["O", 0.1844, 0.1145, 0.9809], ["Sn", 0.0434, 0.3164, 0.7461], ["O", 0.854, 0.7806, 0.3126], ["O", 0.3734, 0.4711, 0.6126], ["O", 0.5774, 0.8755, 0.1469], ["O", 0.6704, 0.079, 0.6815], ["O", 0.2472, 0.7885, 0.3347], ["Sn", 0.2112, 0.037, 0.8382], ["Sn", 0.1044, 0.2485, 0.0432], ["Sn", 0.3057, 0.2206, 0.2843], ["O", 0.1607, 0.1195, 0.2684], ["Sn", 0.9487, 0.8452, 0.1704], ["O", 0.102, 0.4778, 0.7767], ["O", 0.5288, 0.4545, 0.4171], ["O", 0.9322, 0.6817, 0.8022], ["O", 0.6548, 0.691, 0.9396], ["Sn", 0.3697, 0.5218, 0.4529], ["O", 0.1368, 0.657, 0.9367], ["Sn", 0.1399, 0.6488, 0.3353], ["Sn", 0.0494, 0.0295, 0.6332], ["Sn", 0.4552, 0.3531, 0.9118], ["O", 0.0146, 0.3085, 0.9102], ["O", 0.6079, 0.1115, 0.4264], ["O", 0.263, 0.9785, 0.4348], ["O", 0.3236, 0.6761, 0.0856], ["Sn", 0.5244, 0.3982, 0.6793], ["La", 0.5281, 0.9407, 0.7412], ["O", 0.7352, 0.3017, 0.4876], ["Sn", 0.7495, 0.1356, 0.5414], ["Sn", 0.7704, 0.3178, 0.8634], ["O", 0.8259, 0.1538, 0.8783], ["La", 0.6945, 0.9686, 0.2907], ["O", 0.2141, 0.8699, 0.892], ["O", 0.9963, 0.9527, 0.7921], ["O", 0.734, 0.8658, 0.7654], ["Sn", 0.0911, 0.3961, 0.438], ["O", 0.383, 0.0577, 0.2531], ["O", 0.9438, 0.453, 0.5181], ["O", 0.6674, 0.4933, 0.631], ["Sn", 0.6755, 0.8399, 0.013], ["La", 0.0216, 0.596, 0.6293], ["O", 0.7976, 0.764, 0.1163], ["O", 0.5135, 0.2737, 0.573], ["La", 0.2527, 0.4863, 0.1331], ["O", 0.038, 0.7125, 0.4559], ["O", 0.5438, 0.9093, 0.9296], ["O", 0.3866, 0.1827, 0.4337], ["O", 0.0273, 0.8453, 0.0176], ["Sn", 0.7727, 0.4777, 0.5013], ["La", 0.2992, 0.2363, 0.6045], ["Sn", 0.8168, 0.1098, 0.0492], ["La", 0.9778, 0.5227, 0.9445], ["La", 0.4454, 0.735, 0.2391], ["Sn", 0.0117, 0.1077, 0.3621], ["O", 0.8447, 0.0745, 0.4102], ["O", 0.7574, 0.2878, 0.0338], ["O", 0.0703, 0.4972, 0.2984], ["O", 0.6227, 0.6976, 0.3638], ["La", 0.2465, 0.8158, 0.5449], ["O", 0.1876, 0.5541, 0.4854], ["O", 0.0953, 0.1238, 0.5027], ["Sn", 0.8808, 0.7971, 0.478], ["O", 0.258, 0.3491, 0.3943], ["O", 0.6906, 0.3024, 0.2653], ["O", 0.9986, 0.2778, 0.3543], ["O", 0.8746, 0.3574, 0.732], ["O", 0.1244, 0.1628, 0.741], ["La", 0.8881, 0.3754, 0.2199], ["O", 0.1671, 0.7209, 0.7094], ["O", 0.5552, 0.7463, 0.6601], ["O", 0.4672, 0.2898, 0.253], ["O", 0.0785, 0.7177, 0.1871], ["Sn", 0.6703, 0.5477, 0.0272], ["O", 0.2714, 0.9054, 0.1263], ["O", 0.3077, 0.439, 0.9541], ["Sn", 0.0625, 0.7922, 0.8355], ["O", 0.2466, 0.2843, 0.1391], ["O", 0.8896, 0.103, 0.6509], ["O", 0.6519, 0.1056, 0.128], ["O", 0.822, 0.6533, 0.5622], ["O", 0.5527, 0.4216, 0.0427], ["O", 0.4077, 0.6895, 0.4804]]}, "run_times": ["r²SCAN and HSE06 on the channel's crystal in our DFT code (8 atoms): 52 s on 16 vCPUs (AMD EPYC).", "melt, quench and vibrations of the glass with PET-MAD, 6 runs (114 atoms): 973 to 2,774 s each on 4 vCPUs (AMD EPYC, Intel Xeon).", "r²SCAN relaxation of the glass in our DFT code, 6 runs (114 atoms): 178 to 932 s each on 16 vCPUs (AMD EPYC, Intel Xeon).", "levels of the glass in our DFT code, once with HSE06 and twice with dielectric-dependent PBE0, 6 runs (114 atoms): 423 to 770 s each on 16 vCPUs (AMD EPYC, Intel Xeon).", "melt and quench of the insulator on the channel with PET-MAD, 10 runs (254 atoms): 618 to 1,556 s each on 16 vCPUs (AMD EPYC, Intel Xeon).", "r²SCAN relaxation of the stack in our DFT code, 10 runs (254 atoms): 526 to 1,559 s each on 16 vCPUs (AMD EPYC, Intel Xeon)."]}